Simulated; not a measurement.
{"formula": "Mg6ZnBi", "space_group": "Amm2", "property": "Bader charges", "method": {"name": "r²SCAN, with Bader's analysis of the density", "program": "our DFT code", "known_error": "In our tests on over 100 crystals, our DFT code's and VASP's mean charges of an element differed by 0.01 e in the median, and by about 0.3 e at most, in perchlorates, where our DFT code's match a calculation with all the electrons."}, "notes": ["A Bader charge is not an oxidation state: in a salt it's usually smaller, and in an alloy it also counts how the atoms share the space.", "Our own script averages the atoms' charges, and gives any maximum of the density on a bond between two like atoms of a non-metal or metalloid to those atoms.", "Electrons between the atoms, as in an electride, count as an atom's unless the density has a maximum there.", "The values leave out spin–orbit coupling."], "caution": "Some of these results are doubtful; see the notes after them.", "values": {"mean_charges_e": {"Mg": null, "Zn": -1.92, "Bi": -2.37}, "mean_basin_volumes_Å3": {"Mg": 11.3, "Zn": 37.2, "Bi": 49.6}, "electrons_outside_the_atoms_per_formula_unit": null}, "structure": {"cell": {"a": 5.035, "b": 6.596, "c": 10.745}, "sites": [["Mg", "2a", 0, 0, 0], ["Mg", "2a", 0, 0, 0.4972], ["Mg", "4d", 0, 0.2307, 0.2495], ["Mg", "4e", 0.5, 0.2493, 0.0747], ["Zn", "2b", 0.5, 0, 0.3318], ["Bi", "2b", 0.5, 0, 0.823]], "relaxed_in": "r²SCAN", "starting_structure": "a calculated one from the Alexandria database"}, "ground_state": {"method": "r²SCAN", "program": "our DFT code", "energy_above_hull_meV_per_atom": 125, "magnetic_order": "none"}, "notes_on_the_results": {"notes": ["The density has maxima away from the nuclei, whose 2.39 electrons per formula unit belong to no atom.", "Some are so faint that a small change of the density could remove them. Mg has +1.11 e with them and about +0.71 without, so its charge is not settled.", "The basins leave out 13% of the cell, where the density is under 0.001 electrons per bohr³ or belongs to no atom.", "The remaining notes are on the crystal's structure and ground state.", "Another structure of this formula, one from the Materials Project in space group Amm2 too but with its atoms arranged differently, lies 6 meV per atom below the crystal."]}, "run_times": {"this_property": ["Our DFT code, r²SCAN single point with Bader charges (8 atoms, 512 k-points): 54 s on 4 vCPUs (Intel Xeon)."]}}